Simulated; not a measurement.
{"formula": "YNi3AuB", "space_group": "P6/mmm", "property": "Raman spectrum", "method": {"name": "harmonic modes at Γ, from force constants by perturbation theory in r²SCAN", "program": "The DFT code, with our own scripts for the modes and their symmetries", "known_error": "In our tests on 8 metals, half of 23 measured Raman lines were met within 2.1%, but three were 13 to 15% off."}, "notes": ["Only a few kinds of bond are examined in naming a mode's motion, so it may also stretch others.", "The lines' areas aren't calculated.", "The k-points can move a metal's low modes far: in our tests a denser mesh raised one by half in one metal, and made a large imaginary one real in another.", "The values leave out spin–orbit coupling."], "caution": "Some of these results are doubtful; see the notes after them.", "structure": {"cell": {"a": 5.115, "c": 7.138}, "sites": [["Y", "1a", 0, 0, 0], ["Y", "1b", 0, 0, 0.5], ["Ni", "6i", 0.5, 0, 0.3103], ["Au", "2c", "1/3", "2/3", 0], ["B", "2d", "1/3", "2/3", 0.5]], "relaxed_in": "r²SCAN", "starting_structure": "a calculated one, made by putting other elements into a structure from the Materials Project or the Crystallography Open Database and relaxing it with the learned potential PET-OMat"}, "values": {"lines_allowed_by_symmetry": 6, "strongest_line_cm-1": null, "strongest_line_percent_of_area": null, "strongest_line_efficiency_1e-9_per_cm_per_sr": null, "total_efficiency_1e-9_per_cm_per_sr": null, "lines": [{"frequency_cm-1": 113, "symmetry": "E2g", "kinetic_energy_and_motion": "Au 91%"}, {"frequency_cm-1": 142, "symmetry": "E1g", "kinetic_energy_and_motion": "Ni 100%"}, {"frequency_cm-1": 197, "symmetry": "E2g", "kinetic_energy_and_motion": "Ni 87%"}, {"frequency_cm-1": 228, "symmetry": "E1g", "kinetic_energy_and_motion": "Ni 100%"}, {"frequency_cm-1": 244, "symmetry": "A1g", "kinetic_energy_and_motion": "Ni 100%"}, {"frequency_cm-1": 564, "symmetry": "E2g", "kinetic_energy_and_motion": "B 95%; stretches Ni–B"}], "optical_modes_by_where_symmetry_allows_them": {"Raman": "A1g + 2E1g + 3E2g", "infrared": "4A2u + 5E1u", "neither Raman nor infrared": "3B1g + B1u + B2g + B2u + E2u"}}, "ground_state": {"method": "r²SCAN", "program": "dft", "energy_above_hull_meV_per_atom": 0, "magnetic_order": "none"}, "notes_on_the_results": {"notes": ["In r²SCAN the crystal has no gap, so any laser would be in resonance.", "A separate calculation of its harmonic spectrum, by frozen waves, found no imaginary mode at its own wavevectors."]}, "run_times": {"this_property": ["r²SCAN DFPT Γ-point phonons with their ground state (12 atoms, 700 k-points): 22 min on 16 vCPUs (AMD EPYC)."]}}